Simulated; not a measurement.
{"formula": "Ca2SnAs2", "space_group": "P4/mbm", "property": "electric field gradients and quadrupole couplings", "method": {"name": "r²SCAN+rVV10", "program": "dft", "known_error": "In our tests on 74 crystals, 83 quadrupole couplings of various elements lay typically 10% from the measured ones, and within 25% four times in five, though small ones can be far off."}, "notes": ["The gradients are for atoms at rest. Vzz is the tensor's principal value of largest size. A coupling is the size of eQVzz/h, for the isotope's tabulated quadrupole moment Q (Stone, IAEA, INDC(NDS)-0833, 2021).", "Spin–orbit coupling is left out, which can move the gradients at and beside Sn. In our tests it moved some heavy elements' by next to nothing, and Bi's in Bi₂Se₃ by over half."], "caution": "Some of these results are doubtful; see the notes after them.", "structure": {"cell": {"a": 7.77, "c": 4.02}, "sites": [["Ca", "4g", 0.1488, 0.6488, 0], ["Sn", "2b", 0, 0, 0.5], ["As", "4h", 0.3403, 0.8403, 0.5]], "relaxed_in": "r²SCAN+rVV10", "starting_structure": "a calculated one from the Alexandria database"}, "values": {"sites": {"Ca": {"Vzz_1e21_V_per_m2": 2.15, "asymmetry": 0.58, "isotope": "43Ca", "quadrupole_coupling_size_MHz": 2.12, "highest_NQR_line_MHz": 0.439}, "Sn": {"Vzz_1e21_V_per_m2": -8.4, "asymmetry": 0.0}, "As": {"Vzz_1e21_V_per_m2": 21.9, "asymmetry": 0.2, "Vzz_axis": "at right angles to c", "isotope": "75As", "quadrupole_coupling_size_MHz": 165, "highest_NQR_line_MHz": 82.9}}}, "ground_state": {"method": "r²SCAN+rVV10", "program": "dft", "energy_above_hull_meV_per_atom": 131, "magnetic_order": "none"}, "notes_on_the_results": {"notes": ["By Löwdin's projections, As's p orbital along the axis of Vzz holds 1.09 electrons, and the two across it 1.42 each on average. These counts move charge from anions to cations, so they compare only between sites with like neighbours, and to about 0.03 electron. In our tests such counts followed large changes of a gradient, but not always those of about 10%.", "At Ca and Sn, a coarser mesh of k-points may change the gradient by up to a quarter, or by 0.04 × 10²¹ V/m² where it is small."]}, "run_times": {"this_property": ["r²SCAN+rVV10 single point with electric field gradients, 2 runs (10 atoms): 13 s (1,620 k-points) and 18 s (704 k-points) on 16 vCPUs.", "r²SCAN+rVV10 single point (10 atoms, 384 k-points): 53 s on 4 vCPUs (Intel Xeon).", "Together these used 12 vCPU-minutes."]}}